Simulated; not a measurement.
{"formula": "YSc(BO3)2", "space_group": "R-3", "property": "Seebeck coefficient against doping and temperature", "of": {"carriers": "electrons"}, "method": {"name": "Boltzmann equation at a constant relaxation time, on HSE06's bands with spin–orbit coupling, as our own script fitted them to its levels and r²SCAN's", "program": "The DFT code and BoltzTraP2 26.3.1", "known_error": "In our only tests with gaps over 1 eV in r²SCAN, on three oxides and TiCoSb, whose gaps reach 2.2 eV, it fell short of all 14 measured coefficients, typically by a third."}, "notes": ["BoltzTraP2 interpolated the bands from 225 k-points that symmetry leaves distinct, and misses further points near the edges by about 1 meV.", "Each mass is that of one parabolic band with as many electrons and the same conductivity or Seebeck coefficient.", "The values without an axis are for grains of all orientations side by side.", "While one sign of carrier conducts, the coefficient depends on how the relaxation time changes with energy, and not on its length. The second set of values has scattering in proportion to the density of states, which in doped crystals missed measurements by more, nearly always falling short, and sometimes had the wrong sign.", "Doping only moves the Fermi level in the static crystal's bands, which is crude at 10²¹ per cm³. Phonon drag and polarons are left out, and whether the crystal can be so doped or so heated isn't calculated.", "The remaining notes are on the crystal's structure and ground state.", "The gap in r²SCAN is typically 20 to 30% too narrow, by our tests."], "caution": "Some of these results are doubtful; see the notes after them.", "structure": {"cell": {"a": 4.869, "c": 15.94}, "sites": [["Y", "3a", 0, 0, 0], ["Sc", "3b", 0, 0, 0.5], ["B", "6c", 0, 0, 0.245], ["O", "18f", 0.0194, 0.292, 0.2463]], "relaxed_in": "r²SCAN", "starting_structure": "a calculated one from the Materials Project"}, "values": {"net_doping_per_cm3": [1e+18, 1e+19, 1e+20, 1e+21], "seebeck_coefficient_microvolt_per_K": {"300 K": [-641, -443, -250, -92], "600 K": [-731, -532, -336, -151], "900 K": [-777, -578, -381, -188]}, "seebeck_coefficient_with_scattering_by_density_of_states_microvolt_per_K": {"300 K": [-584, -386, -197, -51], "600 K": [-672, -474, -278, -96], "900 K": [-721, -523, -325, -134]}, "seebeck_coefficient_by_axis_microvolt_per_K": {"a": {"300 K": [-642, -444, -251, -93], "600 K": [-733, -535, -338, -154], "900 K": [-781, -583, -385, -193]}, "c": {"300 K": [-638, -440, -247, -88], "600 K": [-725, -526, -330, -144], "900 K": [-767, -568, -370, -176]}}, "conductivity_over_relaxation_time_1e18_per_ohm_m_s": {"300 K": [0.017, 0.17, 1.7, 15], "600 K": [0.015, 0.15, 1.5, 13], "900 K": [0.012, 0.12, 1.2, 11]}, "conductivity_over_relaxation_time_by_axis_1e18_per_ohm_m_s": {"a": {"300 K": [0.018, 0.18, 1.8, 16], "600 K": [0.016, 0.16, 1.5, 14], "900 K": [0.013, 0.13, 1.2, 11]}, "c": {"300 K": [0.016, 0.16, 1.6, 14], "600 K": [0.013, 0.13, 1.3, 11], "900 K": [0.01, 0.1, 1.0, 8.9]}}, "fermi_level_above_the_conduction_band_bottom_eV": {"300 K": [-0.13, -0.07, 0.0, 0.1], "600 K": [-0.32, -0.2, -0.08, 0.07], "900 K": [-0.53, -0.35, -0.17, 0.02]}, "conductivity_mass_in_electron_masses": {"300 K": [1.6, 1.6, 1.6, 1.8], "600 K": [1.9, 1.9, 1.9, 2.1], "900 K": [2.4, 2.4, 2.4, 2.7]}, "seebeck_mass_in_electron_masses": {"300 K": [3.1, 3.1, 3.2, 3.3], "600 K": [3.1, 3.1, 3.1, 3.1], "900 K": [3.0, 3.0, 3.0, 2.9]}, "highest_power_factor_over_relaxation_time_1e10_W_per_m_K2_s": {"300 K": 14, "600 K": 30, "900 K": 37}, "doping_at_that_power_factor_per_cm3": {"300 K": 5e+20, "600 K": 8e+20, "900 K": 1e+21}, "seebeck_coefficient_at_that_power_factor_microvolt_per_K": {"300 K": -137, "600 K": -165, "900 K": -188}, "gap_of_these_bands_eV": 6.61}, "ground_state": {"method": "r²SCAN", "program": "dft", "energy_above_hull_meV_per_atom": 11, "magnetic_order": "none"}, "notes_on_the_results": {"notes": ["The bands are r²SCAN's, corrected by a fit to HSE06's own levels at 54 k-points. Near the edges the fit misses a point that is left out of it by about 3 meV, on average.", "The bands have a gap of 6.61 eV, against a gap of 5.16 eV in r²SCAN with spin–orbit coupling.", "Within 0.3 eV of their bottom, the conduction bands have minima at the zone-boundary point k = (0, 0.5, 1) (3 valleys). Here k is in the reciprocal axes of the conventional cell. Valleys with a barrier of under 15 meV between them count as one.", "The highest power factor is sought among the dopings of 10¹⁷ to 10²¹ per cm³ that give the coefficient the carriers' own sign, and leave the Fermi level within 0.5 eV of the gap. At 900 K it is still rising at one of those limits."]}, "run_times": {"this_property": ["r²SCAN+SOC single point with band energies, 4 runs (10 atoms, 98 k-points): from 6 s (bands at 31 k-points) to 17 s (bands at 148 k-points) on 16 vCPUs, summing to 44 s.", "Gaussian-process model of a hybrid's correction to the bands, 3 runs: 1 to 2 s each on 4 vCPUs (Intel Xeon), summing to 5 s.", "HSE06+SOC single point with band energies, 2 runs (10 atoms, 4×4×4 k-mesh, light settings): 59 s (bands at 18 k-points) and 68 s (bands at 22 k-points) on 16 vCPUs (Intel Xeon).", "BoltzTraP2, band interpolation and Boltzmann transport (10 atoms, 10 bands, 225 irreducible k-points): 8 s on 4 vCPUs (Intel Xeon).", "BoltzTraP2, band interpolation and search for valleys (10 atoms, 10 bands, 225 irreducible k-points): 3 s on 4 vCPUs (Intel Xeon).", "Together these used 47 vCPU-minutes."]}}